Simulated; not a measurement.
{"property": "capture of carriers at a defect's level", "host": "α-Al₂O₃", "formula": "Al2O3", "space_group": "R-3c", "defect": "an interstitial H next to an interstitial O", "symbol": "H_i–O_i", "level": "(0/-1)", "series": ["Capture at the levels of H_i–O_i in α-Al₂O₃", "Capture at the (0/-1) level of H_i in α-Al₂O₃, alone and with a neighbouring defect", "Capture at the (0/-1) level of O_i in α-Al₂O₃, alone and with a neighbouring defect"], "method": "Every value is calculated by DFT, and not measured, in our plane-wave PAW DFT code. Each is under its method's name: the screened hybrid HSE06; DD-r²SCAN, which is r²SCAN with a share of 1/ε∞ = 0.322 of unscreened exact exchange; the middle-range hybrid HISS; or plain r²SCAN, whose gap is too narrow. The cell has 190 sites, on r²SCAN's lattice, with one mean-value k-point and smooth cutoffs centred on 510 eV (HSE06 and HISS) and 540 eV (DD-r²SCAN and r²SCAN). Each charge's start came from a search of many sites, shapes and spins in r²SCAN and HSE06, on an earlier build. HSE06 relaxed those starts. To find two states that a downhill path joins, one charge's structure is then given the other charge and relaxed. Each method relaxed both states at those spins, and followed each along the line through the minima, with closed shells kept unpolarised. Lower electronic states were searched for at both minima's structures, and not at the other points. The points take a looser SCF tolerance than the default, which moved a test's energy by under 0.2 meV. Where the carrier leaves its orbital on the defect, the difference of the two curves is extended as a straight line. Levels have Kumagai and Oba's correction (Phys. Rev. B 89, 195205), and count from that method's own band edges. The ions beyond the cell are added, as a second vibration that a point charge displaces, to the relaxation energies, Huang–Rhys factors, light, barriers and cross-sections. Cross-sections follow Alkauskas, Yan and Van de Walle (Phys. Rev. B 90, 075202), on each method's anharmonic curves. All take HSE06's electron–phonon coupling with the bands within 26 meV of the edge, uncorrected for the cell's charge, and a point charge's Sommerfeld factor at HSE06's harmonic mean mass. That analysis is by our own code. There is no spin–orbit coupling, dispersion term, vibrational entropy or narrowing of the gap by vibrations.", "lab_check": {"result": "This kind missed most of the marks that were set before it was compared with measurements. Only its levels passed. The figures are HSE06's, mostly for Si, Ge and GaN, and no gate oxide or silicon nitride was checked.", "levels": "Passed in HSE06 and DD-r²SCAN, and missed in the other two. 55 of 57 were found, and missed by 0.13 eV on average (10% of the gap), and by up to 0.67. DD-r²SCAN's missed by 0.13, HISS's by 0.18 and r²SCAN's by 0.28. Differences within a host missed by 0.14 eV, which is 90% of their mean size, though those over 0.2 eV had the right sign in 93% of pairs. The only three in oxides (Ga₂O₃ and ZnO) were all about 0.4 eV too shallow (34 to 71% of their depth). HSE06's gaps of GaN and AlN are 8% too narrow, and the other hybrids' 5 to 16% too wide. Oxides' gaps may be further off.", "relaxation_energies": "Missed. 20 were too large by 0.17 eV on average (53% of the measured mean), as an offset and not a factor, and the other hybrids' were larger still. In GaN about 0.07 eV of that comes from how the measured ones are defined. Changes within a host were good to 28%, and those over 0.1 eV had the right sign in 96% of pairs. Ten phonon energies were 37% too low, largely as they leave out the ions beyond the cell.", "light": "Missed. All 16 energies were too low, by 0.45 eV on average (17%; DD-r²SCAN's missed by 12% and HISS's by 11%) and by up to 1.3 in ZnO, though changes over 0.2 eV within a host all had the right sign. Ten widths in GaN were within 11% on average, but their order was unreliable.", "cross_sections": "Missed badly. 30 of 44 got a value. The 16 that release under three times their relaxation energy were off by a median factor of 10, and by up to 10⁵. The other 14 were off by a median factor of about 6,000, and by up to 10¹⁰ or more, nearly all too low, as were all 7 at attractive centres.", "barriers": "Missed. The cross-sections' own had a value for only 11, which missed by 0.02 eV on average, or as much as their size. Of the 16 classical barriers on the curves, 8 were under 0.1 eV, and the rest were 0.12 to 2.3 eV. So a high barrier or a small cross-section here doesn't show that the real capture is slow."}, "known_error": "A random sample, of 69 levels of 25 defects, was repeated in HSE06 in a cell about twice as large, at one k-point. In gaps over 2 eV the levels moved by 0.3% of the gap on average, the relaxation energies by 1.5% of their mean and the barriers by 5% of theirs. In narrower gaps those were 1.3%, 7% and 27%, the last mostly in a few cases. Cross-sections typically moved under twofold, but at worst by over 10⁵ (in Ge). By the later, fuller set of those repeats, about one in nine distances between the minima, and one in seven Huang–Rhys factors, moved by 10% or more. Searching 26 crossings in all coordinates changed their barriers by about 20% of their mean, and lowered 5 by over 0.1 eV. In a small cell, VASP's HSE06 repeated 172 sums of the two relaxation energies to 0.3% of their mean in the wider gaps, and to 0.5% in the narrower. In one more it ended in another electronic state, and was 55% higher. A barrier that rests on an extended curve is rough. Searching 61 defects again, with three times the random moves, found a lower state at 7 of their 183 stable charges (4%).", "definitions": "Q is the mass-weighted distance along the straight line from the higher charge's minimum (x = 0) to the lower's (x = 1). A charge's relaxation energy is its energy at the other's structure above its own minimum. Its phonon energy is from the cell's curvature along Q about that minimum, and its Huang–Rhys factor counts the phonons in its relaxation. A barrier on the curves is the least classical energy at which the two states meet, with the carrier at its band's edge. Tunnelling or a crossing off the line can make a real activation energy far lower, and a repulsive centre's field adds to it. Marcus's is (released − λ)²/4λ, for the mean relaxation energy λ, where the two are within twofold. A capture is inverted if it releases more than the final charge's relaxation energy. Light's energies are vertical ones, between the level and that band's edge. They're given where they lie in the gap and both charges keep the carrier on the defect, and don't show that it glows. A width is at half height, for a Gaussian. It takes one vibration along the line for all those in the cell, and so is narrower than they would give wherever soft and stiff ones both take part. A cross-section is for direct capture by many phonons alone, into one final structure, and is the coefficient over √(3kT/m), with the density-of-states mass. It leaves out capture through excited or hydrogen-like states, other vibrations, Auger capture and light, so a real one can be far larger. The carrier is taken to be in its band, though many oxides trap holes by themselves. A host's atom between the sites, with an empty site beside it, has sometimes just swung aside by about 1 Å, with its bonds whole. A small v is a vacancy.", "notes_with_values_in_HSE06_unless_they_name_another_method": ["Some of these results are doubtful; see the notes after them."], "band_gap_eV": {"HSE06": 8.11, "DD-r²SCAN": 10.15, "HISS": 9.45, "r²SCAN": 7.15}, "level_above_valence_band_eV": {"HSE06": 3.37, "DD-r²SCAN": 4.45, "HISS": 3.9, "r²SCAN": 2.67}, "distance_between_the_minima_u½Å": {"HSE06": 4.39, "DD-r²SCAN": 4.58, "HISS": 4.51, "r²SCAN": 4.31}, "longest_move_of_an_atom_Å": {"HSE06": 0.53, "DD-r²SCAN": 0.54, "HISS": 0.54, "r²SCAN": 0.52}, "part_of_each_relaxation_energy_from_ions_beyond_the_cell_eV": 0.39, "states": [{"charge": 0, "net_spin_μB": 1, "structure_in_HSE06": "One H lies between the sites, with 1 O at 1.00 Å. One O lies 0.99 Å from a 4-fold site of O, with 1 H at 1.00 Å, 2 Al at 1.83 to 1.95 Å and 3 O at 1.86 to 2.32 Å. Those two atoms are 1.00 Å apart. Of the host's other atoms, these have drawn apart: Al–O from 1.97 to 2.66 Å.", "relaxation_energy_eV": {"HSE06": 2.52, "DD-r²SCAN": 2.88, "HISS": 2.84, "r²SCAN": 2.21}, "phonon_energy_meV": {"HSE06": 34, "DD-r²SCAN": 35, "HISS": 35, "r²SCAN": 34}, "Huang_Rhys_factor": {"HSE06": 66.0, "DD-r²SCAN": 75.0, "HISS": 74.0, "r²SCAN": 56.0}}, {"charge": -1, "net_spin_μB": 0, "structure_in_HSE06": "One O lies between the sites, with 4 Al at 1.82 to 1.99 Å and 3 O at 2.07 to 2.23 Å. One H lies between the sites, with 1 O at 0.99 Å. Those two atoms are 2.82 Å apart. Of the host's other atoms, these have drawn apart: Al–O from 1.97 to 2.80 Å.", "relaxation_energy_eV": {"HSE06": 2.82, "DD-r²SCAN": 2.98, "HISS": 2.97, "r²SCAN": 2.73}, "phonon_energy_meV": {"HSE06": 54, "DD-r²SCAN": 55, "HISS": 55, "r²SCAN": 54}, "Huang_Rhys_factor": {"HSE06": 49.0, "DD-r²SCAN": 51.0, "HISS": 51.0, "r²SCAN": 47.0}}], "electron_capture": {"reaction": "H_i–O_i(0) + e⁻ → H_i–O_i(-1)", "centre": "neutral", "energy_released_eV": {"HSE06": 4.74, "DD-r²SCAN": 5.7, "HISS": 5.54, "r²SCAN": 4.48}, "barrier_on_the_curves_eV": {"HSE06": "not found, as the level stops moving", "DD-r²SCAN": "not found, as the level stops moving", "HISS": "not found, as the level stops moving"}, "Marcus's_barrier_eV": {"HSE06": 0.4, "DD-r²SCAN": 0.65, "HISS": 0.6, "r²SCAN": 0.41}, "emitted_light_eV": {"HSE06": 1.92, "DD-r²SCAN": 2.72, "HISS": 2.57, "r²SCAN": 1.75}, "its_width_at_0_K_eV": {"HSE06": 0.61, "DD-r²SCAN": 0.6, "HISS": 0.6, "r²SCAN": 0.61}, "absorbed_light_that_frees_the_carrier_eV": {"HSE06": 7.27, "DD-r²SCAN": 8.58, "HISS": 8.39, "r²SCAN": 6.69}, "direct_multiphonon_cross_section_at_300_K_cm²": {"r²SCAN": 1.7e-22}, "in_HSE06": {"coupling_eV_per_u½Å": 0.025, "coupling_taken_at": "H_i–O_i(0)", "Sommerfeld_factor_at_300_K": 1.0}}, "hole_capture": {"reaction": "H_i–O_i(-1) + h⁺ → H_i–O_i(0)", "centre": "attractive", "energy_released_eV": {"HSE06": 3.37, "DD-r²SCAN": 4.45, "HISS": 3.9, "r²SCAN": 2.67}, "barrier_rests_on_an_extended_curve_in": "HSE06, DD-r²SCAN, HISS and r²SCAN", "barrier_on_the_curves_eV": {"HSE06": "0.1 to 0.2, by where the extension begins", "DD-r²SCAN": "0.4 to 0.6, by where the extension begins", "HISS": "0.2 to 0.3, by where the extension begins", "r²SCAN": 0.02}, "Marcus's_barrier_eV": {"HSE06": 0.05, "DD-r²SCAN": 0.2, "HISS": 0.09, "r²SCAN": 0.0}, "emitted_light_eV": {"HSE06": 0.85, "DD-r²SCAN": 1.57, "HISS": 1.06, "r²SCAN": 0.46}, "absorbed_light_that_frees_the_carrier_eV": {"HSE06": 6.19, "DD-r²SCAN": 7.43, "HISS": 6.88, "r²SCAN": 5.4}, "doubts_on_the_cross_section": "An attractive centre often captures much faster through its hydrogen-like states. A value over 2.0e-14 cm² passes what s-wave scattering allows at 300 K, so it only shows that the capture is very fast.", "direct_multiphonon_cross_section_at_300_K_cm²": {"r²SCAN": 5.5e-13}, "in_HSE06": {"coupling_eV_per_u½Å": 0.035, "coupling_taken_at": "H_i–O_i(0)", "Sommerfeld_factor_at_300_K": 15.0}}, "agreement_between_methods": {"the_level_lies": {"in the gap's lower half": "HSE06, DD-r²SCAN, HISS and r²SCAN"}, "the_electron's_capture_is": {"inverted": "HSE06, DD-r²SCAN, HISS and r²SCAN"}, "the_hole's_capture_is": {"inverted": "HSE06, DD-r²SCAN, HISS and r²SCAN"}, "range_of_λ_among_the_hybrids_as_percent_of_its_mean": 9}, "atoms_in_HSE06": {"orbital_that_takes_the_carrier": "By Löwdin's projections at x = 0.4 and one k-point, which can make like atoms differ, it has 54% on O3 (mostly p), 30% on O1 (mostly p) and 7% on O9 (mostly p), and 1% on the half of the atoms that is furthest from the defect.", "bonds_and_near_distances_that_change_most_Å_from_0_to_-1": ["O3–Al5 2.642 → 1.875", "Al4–O1 2.482 → 1.916", "O8–Al4 1.892 → 2.218", "Al1–O3 2.300 → 1.987", "O2–Al4 2.236 → 2.537", "Al5–O10 1.983 → 2.261"], "columns": "atom | place at x = 0, in Å from the defect's middle | move to x = 1, in Å | moments at x = 0 and 1, in μB | Bader charges likewise", "nearest_atoms": ["O1 | 0.38 0.12 -0.31 | -0.08 -0.34 0.11 | 0.33 0.00 | -1.30 -1.58", "H1 | -0.38 -0.12 0.31 | 0.00 -0.01 0.23 | 0.01 0.00 | 0.63 0.62", "O2 | -1.16 -0.73 1.32 | -0.09 0.07 0.16 | 0.00 0.00 | -1.68 -1.67", "Al1 | -0.41 0.81 -1.80 | 0.04 -0.19 0.04 | 0.00 0.00 | 2.59 2.59", "O3 | 0.39 -1.32 -1.48 | -0.17 0.05 -0.50 | 0.55 0.00 | -1.20 -1.71", "Al2 | 2.02 -0.58 0.48 | -0.02 0.00 0.04 | 0.00 0.00 | 2.59 2.58", "Al3 | -0.35 0.79 2.22 | -0.02 0.02 0.06 | 0.00 0.00 | 2.58 2.58", "Al4 | -0.39 -2.23 -0.15 | 0.13 0.19 -0.26 | 0.01 0.00 | 2.58 2.58", "O4 | 1.36 0.90 1.46 | -0.02 0.02 -0.01 | 0.02 0.00 | -1.70 -1.72", "O5 | -2.06 0.61 -0.94 | 0.01 -0.02 0.02 | 0.00 0.00 | -1.72 -1.72", "O6 | 0.36 2.35 -0.95 | -0.01 -0.13 0.04 | 0.01 0.00 | -1.72 -1.72", "O7 | -1.18 -0.50 -3.16 | -0.19 0.08 -0.13 | 0.00 0.00 | -1.72 -1.72", "O8 | -1.10 -3.31 1.24 | -0.01 0.04 0.00 | 0.00 0.00 | -1.73 -1.72", "O9 | 1.35 -2.22 -3.22 | 0.19 -0.09 -0.09 | 0.04 0.00 | -1.70 -1.73", "Al5 | -0.37 -2.02 -3.91 | 0.09 0.10 0.25 | 0.00 0.00 | 2.59 2.59", "O10 | -1.84 -2.04 -5.25 | -0.02 -0.01 -0.03 | 0.00 0.00 | -1.72 -1.72"]}, "curves_in_HSE06": {"columns": "x | Q in u½Å | the cell's energy in eV above its own minimum, of H_i–O_i(0) | of H_i–O_i(-1). Brackets mark a point that the curve leaves out, as one charge's electrons are changing their state there or before it, and a dash one that wasn't obtained.", "points": ["-0.83 | -3.66 | 2.633 | 5.891", "-0.64 | -2.81 | 1.430 | 4.698", "-0.44 | -1.94 | 0.630 | 3.807", "-0.24 | -1.06 | 0.173 | 3.116", "0.00 | 0.00 | 0.000 | 2.427", "0.20 | 0.88 | 0.099 | 1.871", "0.40 | 1.76 | 0.374 | 1.286", "0.60 | 2.63 | 0.806 | 0.699", "0.80 | 3.51 | 1.402 | 0.213", "1.00 | 4.39 | (2.130) | 0.000", "1.17 | 5.14 | (2.713) | 0.225", "1.27 | 5.58 | – | 0.633", "1.39 | 6.08 | – | 1.442", "1.49 | 6.56 | – | 2.653"]}, "host_crystal": {"primitive_cell_Å": ["-4.7596 0.0000 0.0000", "2.3798 -4.1219 0.0000", "-2.3798 1.3740 4.3321"], "supercell_matrix": [[-2, -3, -1], [0, 2, -1], [3, 0, -1]], "nearest_image_Å": 12.7, "means_over_directions_in_r²SCAN": {"optical_permittivity": 3.1, "static_permittivity": 10.1, "mean_longitudinal_optical_phonon_meV": 108}, "masses_of_one_band_and_valley_in_HSE06": {"electron": {"density_of_states": 0.38, "harmonic_mean": 0.38}, "hole": {"density_of_states": 2.1, "harmonic_mean": 0.9}}}, "notes_on_the_results": {"notes_with_values_in_HSE06_unless_they_name_another_method": ["H_i–O_i(0) is never the lowest charge (a negative U), by at least 0.16 eV: +1 and -1 are equal at 3.53 eV from the valence band's edge.", "In HSE06, DD-r²SCAN and HISS the level stops moving along the line before it reaches the conduction band. An excited state, which an extended curve may follow, or other motions could still take it there, so this doesn't show that electrons are captured slowly.", "In HSE06, DD-r²SCAN and HISS the range of the hole's barrier includes an extension from a point at which two orbitals seem to mix, which tends to be too high.", "In HSE06, DD-r²SCAN, HISS and r²SCAN the carrier changes its orbital on the defect between the minima. The curves keep to one orbital, so barriers beyond that change are less sure."]}, "run_times": ["HSE06 relaxation and search for lower electronic states in our DFT code, 3 runs (192 atoms): 24 to 40 s each on one H100.", "HSE06 in our DFT code: both charges' relaxations, the points of both curves, and the searches for lower electronic states (192 atoms): 161 s on one H100.", "HSE06 relaxation of the perfect supercell, and band edges in the primitive cell, in our DFT code (190 atoms): 22 s on one H200.", "HSE06 electron–phonon couplings with the band edges in our DFT code (192 atoms): 109 s on one H100.", "DD-r²SCAN in our DFT code: both charges' relaxations, the points of both curves, and the searches for lower electronic states (192 atoms): 204 s on one H100.", "DD-r²SCAN relaxation of the perfect supercell, and band edges in the primitive cell, in our DFT code (190 atoms): 14 s on one H200.", "HISS in our DFT code: both charges' relaxations, the points of both curves, and the searches for lower electronic states (192 atoms): 202 s on one H100.", "HISS relaxation of the perfect supercell, and band edges in the primitive cell, in our DFT code (190 atoms): 28 s on one H200.", "r²SCAN in our DFT code: both charges' relaxations, the points of both curves, and the searches for lower electronic states (192 atoms): 594 s on 32 vCPUs (Intel Xeon 6975P-C).", "r²SCAN relaxation of the perfect supercell, and band edges in the primitive cell, in our DFT code (190 atoms): 12 s on 32 vCPUs (AMD EPYC)."]}